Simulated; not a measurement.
{"formula": "Ba2Au3ZnSn4", "space_group": "P-4m2", "property": "Bader charges", "method": {"name": "r²SCAN, with Bader's analysis of the density", "program": "our DFT code", "known_error": "In our tests on over 100 crystals, our DFT code's and VASP's mean charges of an element differed by 0.01 e in the median, and by about 0.3 e at most, in perchlorates, where our DFT code's match a calculation with all the electrons."}, "notes": ["Sites are numbered by element in the order of the structure's list, and are given only where an element's atoms differ by 0.05 e or more.", "A Bader charge is not an oxidation state: in a salt it's usually smaller, and in an alloy it also counts how the atoms share the space.", "Our own script averages the atoms' charges, and gives any maximum of the density on a bond between two like atoms of a non-metal or metalloid to those atoms.", "Electrons between the atoms, as in an electride, count as an atom's unless the density has a maximum there.", "The values leave out spin–orbit coupling."], "structure": {"cell": {"a": 4.785, "c": 11.397}, "sites": [["Ba", "2g", 0, 0.5, 0.2428], ["Au", "1a", 0, 0, 0], ["Au", "2g", 0, 0.5, 0.6323], ["Zn", "1b", 0.5, 0.5, 0], ["Sn", "1c", 0.5, 0.5, 0.5], ["Sn", "1d", 0, 0, 0.5], ["Sn", "2g", 0, 0.5, 0.8736]], "relaxed_in": "r²SCAN", "starting_structure": "a calculated one from the Alexandria database"}, "values": {"mean_charges_e": {"Ba": 1.31, "Au": -1.04, "Zn": -0.03, "Sn": 0.13}, "charges_of_unlike_sites_e": {"Au1": -0.94, "Au2": -1.08, "Sn1": 0.29, "Sn2": 0.29, "Sn3": -0.03}, "mean_basin_volumes_Å3": {"Ba": 27.1, "Au": 28.4, "Zn": 19.4, "Sn": 25.6}}, "ground_state": {"method": "r²SCAN", "program": "our DFT code", "energy_above_hull_meV_per_atom": 0, "magnetic_order": "none"}, "run_times": {"this_property": ["Our DFT code, r²SCAN single point with Bader charges (10 atoms, 300 k-points): 27 s on 4 vCPUs (AMD EPYC)."]}}